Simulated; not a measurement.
{"formula": "ZnNiTiO4", "space_group": "Imma", "property": "band gap and magnetic moments under pressure", "method": {"name": "r²SCAN+U (U = 2.4 eV on Ni and 1.4 eV on Ti), from cells of slightly less and more volume with the shape and atoms relaxed, at 0 K", "program": "dft", "known_error": "In our tests of r²SCAN on nine mostly stiff crystals without moments, the gap's dE/d ln V was on average 1.0 eV from the measured one and its dE/dP 7 meV per GPa, though a soft crystal's error per GPa can be many times that, and those tests say nothing of a magnet's slopes."}, "notes": ["The remaining notes are on the crystal's structure and ground state.", "In our tests on oxides of divalent Mn or Ni, the gap in r²SCAN with a U was mostly too narrow, by up to 1.8 eV.", "r²SCAN+U can choose the wrong magnetic order, or give one to a crystal that really has none."], "structure": {"cell": {"a": 5.895, "b": 5.98, "c": 8.424}, "sites": [["Zn", "4e", 0, 0.25, 0.6353], ["Ni", "4c", 0.25, 0.25, 0.25], ["Ti", "4a", 0, 0, 0], ["O", "8h", 0, 0.0142, 0.2296], ["O", "8i", 0.224, 0.25, 0.0005]], "relaxed_in": "r²SCAN+U (U = 2.4 eV on Ni and 1.4 eV on Ti)", "starting_structure": "a calculated one from the Alexandria database"}, "values": {"gap_slope_with_pressure_meV_per_GPa": -7.6, "gap_slope_with_log_volume_eV": 1.39, "least_direct_gap_slope_with_log_volume_eV": 1.47, "log_moment_slope_with_log_volume": 0.03, "hydrostatic_bulk_modulus_GPa": 182}, "ground_state": {"method": "r²SCAN+U", "program": "dft", "energy_above_hull_meV_per_atom": 18, "band_gap_eV": 1.94, "magnetic_order": "antiferromagnetic"}, "notes_on_the_results": {"notes": ["With 2% less and more volume (steps of 0.02 in ln V), and the shape and atoms relaxed, in the same magnetic order, the pressure changes by +3.80 and −3.47 GPa, which is a bulk modulus of 182 GPa. Each 1% of volume changes a by 0.36%, b by 0.27% and c by 0.37%.", "The r²SCAN+U gap changes by −29 meV when squeezed and by +27 meV when stretched, so dE/d ln V is 1.39 eV and dE/dP is −7.6 meV per GPa.", "The least direct gap changes by −30 meV when squeezed and by +29 meV when stretched, so its dE/d ln V is 1.47 eV and its dE/dP is −8.1 meV per GPa.", "The integral of the spin density's size, which is 0.29 μB per atom, changes by −0.06% when squeezed and by +0.05% when stretched, so d ln m/d ln V is 0.03.", "The remaining notes are on the crystal's structure and ground state.", "The crystal lies 18 meV per atom above another structure of this formula, one built by analogy with a form of ZnNiGeO₄, in space group P4_122."]}, "run_times": {"this_property": ["r²SCAN+U relaxation in a fixed cell, 6 runs (28 atoms, 150 k-points, spin-polarised): from 40 s (3 steps) to 70 s (4 steps) on 16 vCPUs (AMD EPYC), summing to 5.4 min.", "r²SCAN+U single point with band energies, 3 runs (28 atoms, 150 k-points, bands at 48 k-points, spin-polarised): 32 s each on 16 vCPUs (AMD EPYC), summing to 96 s.", "Together these used 1.9 vCPU-hours."]}}